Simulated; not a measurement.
{"formula": "Ca2Rh2Al", "space_group": "Immm", "property": "phonon-limited electrical resistivity", "method": {"name": "Harmonic phonons and their coupling to the electrons by linear response in r²SCAN, without spin–orbit coupling, and then the Boltzmann equation, whose result our own script scales to the converged plasma energy", "program": "dft", "known_error": "In our tests it gave 0.35 to 1.6 times the measured resistivities of 37 compounds, and typically 0.85 times."}, "notes": ["The mesh of phonons stands for a supercell 12 Å wide. The electrons' smearing of 0.4 eV, with which the phonons were calculated, can hide a weak charge-density wave. For the sums over the Fermi surface, the phonons and their coupling were interpolated onto a much denser mesh.", "The resistivity that is given without an axis is the inverse of the conductivity's mean over directions, the mean free path is a mean too, and the plasma energy a root mean square.", "In our tests on 20 superconductors, λ in r²SCAN was typically 1.5 times the value inferred from experiment."], "caution": "Some of these results are doubtful; see the notes after them.", "values": {"resistivity_300K_microohm_cm": 13, "resistivity_by_axis_300K_microohm_cm": {"a": 8.3, "b": 14, "c": 22}, "resistivity_rise_300K_percent_per_K": 0.36, "resistivity_77K_microohm_cm": 2.3, "resistivity_of_8nm_wire_along_best_of_three_axes_300K_microohm_cm": 17, "current_weighted_mean_free_path_300K_nm": 12, "drude_lifetime_300K_fs": 16, "electronic_thermal_conductivity_by_wiedemann_franz_300K_W_per_m_K": 58, "plasma_energy_eV": 4.9, "plasma_energy_by_axis_eV": {"a": 6.0, "b": 4.8, "c": 3.5}, "root_mean_square_fermi_speed_1e6_m_per_s": 0.65, "states_of_both_spins_at_fermi_level_per_eV_per_atom": 0.43, "electron_phonon_coupling_lambda": 0.26, "transport_electron_phonon_coupling": 0.27, "phonon_energy_below_which_half_of_the_transport_coupling_lies_meV": 12, "phonon_energy_below_which_half_of_the_resistivity_at_77K_lies_meV": 10}, "structure": {"cell": {"a": 3.901, "b": 5.837, "c": 8.974}, "sites": [["Ca", "4i", 0, 0, 0.2994], ["Rh", "4g", 0, 0.2583, 0], ["Al", "2b", 0, 0.5, 0.5]], "relaxed_in": "r²SCAN", "starting_structure": "a calculated one from the Alexandria database"}, "ground_state": {"method": "r²SCAN", "program": "dft", "energy_above_hull_meV_per_atom": 5, "magnetic_order": "none"}, "notes_on_the_results": {"notes": ["In μΩ cm, the resistivity is 1207 times the transport coupling, λ_tr, over the square of the plasma energy in eV, times 0.96 for how fully 300 K excites the phonons, and times 0.97 for the rest: the current favours the states that scatter least, and the bands change within kT of the Fermi level. The rise with temperature and the value at 77 K are by Ziman's formula, which at 77 K lay 10 to 80% above the full Boltzmann equation in our tests.", "The wire is a square one along a, the best of three directions at right angles, whose walls scatter every electron diffusely. Wires in other directions may differ: in our two tests on cubic metals, they gave up to 7% more in NiAl, and about twice as much in ReO₃.", "The mean free path isn't scaled to the converged plasma energy, and its convergence with the mesh for the Fermi surface wasn't checked. With an eighth of the points on the mesh for the Fermi surface, the resistivity comes out within 1%, and the wire's differs by under 1%. The full mesh's density of states is within 3% of the converged one. The phonons' own mesh wasn't refined. At q = (0, 0.5, 0.5) and q = (0.5, 0, 0.5) in the reciprocal axes of the cell that is given, where a distortion would double the primitive cell, the phonons are merely interpolated, so an instability there could be missed."]}, "run_times": {"this_property": ["r²SCAN single point, 2 runs (5 atoms): 3 s (96 k-points) and 17 s (864 k-points) on 4 vCPUs.", "r²SCAN relaxation (5 atoms, 576 k-points, 4 steps): 18 s on 4 vCPUs (Intel Xeon Platinum 8488C).", "r²SCAN DFPT electron–phonon coupling with its ground state, Boltzmann resistivity and Eliashberg equations (5 atoms, 432 k-points, 16-point q-mesh, 8,192-point fine k- and q-mesh): 50 min on 60 vCPUs (Intel Xeon).", "Together these used 51 vCPU-hours."]}}